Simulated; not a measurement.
{"formula": "Mg3Pt4Sn", "space_group": "I4/mmm", "property": "orbital make-up of the electronic states", "method": {"name": "r²SCAN, with Löwdin's projections of the states", "program": "our DFT code", "known_error": "In our tests on 61 crystals, our DFT code and VASP agreed within 0.05 eV on a centre and 1 point on a share nine times in ten, but another choice of orbitals often changes a share by 10 to 60% of itself, and typically moves a centre by 0.1 eV, or by 0.3 for an early metal's d and 0.7 for a metal's p."}, "notes": ["Our DFT code projects the states on free atoms' orbitals, made orthogonal by Löwdin's method, and our own script averages over energy, so counts and shares are approximate.", "A shell's centre is the mean energy of the middle 80% of its filled states, over all its element's atoms, and its marks are the means around their 10% and 90% points. Its count includes its share of the bonds, so a formally empty shell has one too.", "Energies are from the Fermi level, and states are counted down to −12 eV, or −17 for Sn 5s and Sn 5p. A shell may have gaps between its marks, so its centre is a mean and needn't be a level. Weight in a distant band can pull a mark far out, and the centre too.", "Densities of states are of both spins, and are converged to about 5%, except beside narrow peaks and in dips. Those at the Fermi level are averaged over about 0.1 eV, so beside a steep edge they take in its tail.", "The rest of the states lies in shells that aren't named, such as most elements' outer s, or in no orbital, as between the atoms. Most metals' empty p shells aren't projected on, so their neighbours' counts and shares take in part of that weight.", "These states are calculated without spin–orbit coupling, which would split Pt 5d and Sn 5p."], "structure": {"cell": {"a": 4.178, "c": 14.731}, "sites": [["Mg", "2a", 0, 0, 0], ["Mg", "4e", 0, 0, 0.2485], ["Pt", "8g", 0, 0.5, 0.1257], ["Sn", "2b", 0, 0, 0.5]], "relaxed_in": "r²SCAN", "starting_structure": "a calculated one from the Alexandria database"}, "values": {"filled_shells": {"Pt 5d": {"electrons_per_atom": 9.3, "centre_eV": -3.73, "lower_mark_eV": -5.5, "upper_mark_eV": -2.2}, "Sn 5s": {"electrons_per_atom": 1.5, "centre_eV": -8.66, "lower_mark_eV": -10.8, "upper_mark_eV": -1.9}, "Sn 5p": {"electrons_per_atom": 3.1, "centre_eV": -4.74, "lower_mark_eV": -7.4, "upper_mark_eV": -0.9}}, "states_at_the_fermi_level_per_eV_per_atom": 0.24, "mean_states_per_eV_per_atom_in_ranges_from_the_fermi_level": {"−1.5 to 0 eV": 0.25, "−0.3 to 0 eV": 0.22, "0 to 0.3 eV": 0.29, "0 to 1.5 eV": 0.33}, "shares_at_the_fermi_level_percent": {"Pt 5d": 43, "Sn 5p": 22, "Sn 5s": 3, "the rest": 32}, "states_at_the_fermi_level_per_eV_per_atom_of_its_element": {"Pt 5d": 0.21, "Sn 5s": 0.052, "Sn 5p": 0.43}}, "ground_state": {"method": "r²SCAN", "program": "our DFT code", "energy_above_hull_meV_per_atom": 47, "magnetic_order": "none"}, "notes_on_the_results": {"notes": ["Within 1.5 eV of the Fermi level the density of states, per eV and atom and averaged over about 0.1 eV, is highest (0.47) at +0.50 eV. Within 1.5 eV of the Fermi level it is lowest (0.21) at −0.50 eV."]}, "run_times": {"this_property": ["Our DFT code, r²SCAN single point with density of states (8 atoms, 9×9×9 k-mesh, 16×16×16 k-mesh for the density of states): 17 s on 16 vCPUs (AMD EPYC)."]}}